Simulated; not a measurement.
{"formula": "BaCu2Si2", "space_group": "I4/mmm", "property": "plasma frequency and Fermi velocity", "method": {"name": "r²SCAN", "program": "The DFT code and BoltzTraP2 26.3.1", "known_error": "In our tests on 28 metals, its plasma frequencies missed the measured ones by 13% in the median and were mostly too high, most of all in the magnets Fe and FeSn, at 1.7 and 2.6 times the measured."}, "notes": ["BoltzTraP2 interpolated the bands from 180 irreducible k-points. The sums over the Fermi surface are at 300 K, without spin–orbit coupling. The plasma frequency is Drude's, unscreened. All electrons are taken to have one mean free path λ, which isn't calculated. Correlations that make electrons heavier are left out."], "structure": {"cell": {"a": 4.341, "c": 10.004}, "sites": [["Ba", "2a", 0, 0, 0], ["Cu", "4d", 0, 0.5, 0.25], ["Si", "4e", 0, 0, 0.3713]], "relaxed_in": "r²SCAN", "starting_structure": "a calculated one from the Open Quantum Materials Database"}, "values": {"plasma_frequency_eV": 5.39, "rms_fermi_velocity_1e5_m_per_s": 7.3, "resistivity_times_mean_free_path_1e-16_ohm_m2": 12.8, "lowest_plasma_frequency_eV": 5.03, "highest_plasma_frequency_eV": 6.04, "resistivity_times_mean_free_path_along_best_axis_1e-16_ohm_m2": 11.0, "resistivity_times_mean_free_path_along_worst_axis_1e-16_ohm_m2": 13.9}, "ground_state": {"method": "r²SCAN", "program": "dft", "energy_above_hull_meV_per_atom": 94, "magnetic_order": "none"}, "notes_on_the_results": {"notes": ["The plasma frequency is 5.03 eV in the ab plane and 6.04 along c, with a root mean square of 5.39. On their own k-mesh, these sums have 0.39 states per eV and atom at the Fermi level.", "The resistivity times λ is 13.9 × 10⁻¹⁶ Ω m² in the ab plane and 11.0 along c, with a harmonic mean of 12.8."]}, "run_times": {"this_property": ["r²SCAN single point with band energies, 3 runs (5 atoms, 512 k-points): from 13 s (bands at 180 k-points) to 18 s (bands at 89 k-points) on 4 vCPUs (Intel Xeon), summing to 48 s.", "BoltzTraP2, band interpolation and Boltzmann transport, 2 runs (5 atoms, 3 bands): 7 s (89 irreducible k-points) and 7 s (180 irreducible k-points) on 4 vCPUs (AMD EPYC).", "Together these used 4.1 vCPU-minutes."]}}